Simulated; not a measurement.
{"material": "amorphous La₀.₇Al₀.₃O₁.₅ on monolayer WS₂", "family": "amorphous insulators on monolayer channels", "design": {"channel": "WS2", "host": "La", "guest": "Al", "share": 0.3, "nitrogen": 0}, "what": "one cell of amorphous La₀.₇Al₀.₃O₁.₅", "formula": "Al12La28O60", "method": "Quenched from the melt with the learned potential PET-MAD, which also gave the vibrations, and relaxed with its cell in r²SCAN (our DFT code). The gap with vibrations is from one snapshot, so its difference from the gap at rest is noisy. A gap is at Γ. It passes over one filled level for every 20 anions, and up to as many empty ones that are spread over fewer than ten atoms. The optical permittivity is from r²SCAN in VASP.", "check_against_measurements": {"summary": "This method failed its check, against 20 barriers for holes by photoemission on MoS₂ and WS₂ of one or more layers. A change of insulator was 1.31 eV off (root mean square), where 0.5 was allowed and predicting no change gives 1.28. The values were 1.0 eV off, and the worst, one each of TiO₂ and ZnO, 2.5 eV. Three changes of channel on silica were 0.95 eV off, against 0.57. Six conduction edges by internal photoemission were from 0.4 eV too low to 1.4 eV too high. These figures are from before hydrogen was tethered to the anions in the melt. The channel's gap, which the barrier for electrons subtracts, is unchecked, as are the density, the permittivity and the bonds.", "properties": {}}, "caveats": ["By our own rule, a cell is partly crystallised if its cations' strongest Bragg peak is over half a perfect crystal's. Glassy ones have 0.15 to 0.4 of it, and some lie between.", "The hybrid's gaps of these glasses can miss those of real films by about 2 eV either way. Silica's is 9.9 eV against a measured 8.9 (Afanas'ev and Stesmans, 2000)."], "quench_ps": 13.8, "partly_crystallised": false, "density_g_cm3": 5.344, "optical_permittivity_zz": 3.761, "gap_ev": {"r2scan": 4.074, "hse06": 5.131, "dielectric_dependent_pbe0": 6.011, "dielectric_dependent_pbe0_with_vibrations": 5.779}, "cations": {"Al": {"anions_around": 4.0, "median_bond_angstrom": 1.765}, "La": {"anions_around": 6.5, "median_bond_angstrom": 2.48}}, "largest_force_left_ev_angstrom": 0.048, "structure_from_learned_potential": {"lattice_angstrom": [[11.682, 0.0, 0.0], [0.0, 11.682, 0.0], [0.0, 0.0, 11.682]], "sites_fractional": [["O", 0.2015, 0.0318, 0.2938], ["Al", 0.6042, 0.9926, 0.2933], ["La", 0.4465, 0.9212, 0.7754], ["Al", 0.711, 0.1973, 0.4139], ["O", 0.7239, 0.1175, 0.8113], ["O", 0.4112, 0.7089, 0.0882], ["O", 0.2795, 0.2783, 0.623], ["Al", 0.0676, 0.4444, 0.267], ["Al", 0.7199, 0.0741, 0.954], ["La", 0.39, 0.4403, 0.7402], ["O", 0.9018, 0.9144, 0.3852], ["O", 0.9505, 0.4761, 0.1783], ["La", 0.315, 0.9652, 0.4614], ["La", 0.9034, 0.3742, 0.4538], ["O", 0.3338, 0.7358, 0.842], ["O", 0.1396, 0.8212, 0.5254], ["O", 0.9627, 0.9309, 0.8687], ["O", 0.5865, 0.3762, 0.8058], ["La", 0.529, 0.3578, 0.2926], ["O", 0.8541, 0.1864, 0.3724], ["La", 0.7512, 0.5538, 0.2513], ["Al", 0.8557, 0.87, 0.2475], ["O", 0.7238, 0.6051, 0.744], ["O", 0.3962, 0.8367, 0.5912], ["O", 0.4039, 0.3317, 0.1412], ["La", 0.5154, 0.7346, 0.4657], ["O", 0.2387, 0.9409, 0.8027], ["La", 0.2575, 0.6993, 0.6299], ["O", 0.9015, 0.3795, 0.9018], ["La", 0.0156, 0.086, 0.4032], ["O", 0.4929, 0.9666, 0.1941], ["O", 0.6352, 0.8248, 0.6899], ["La", 0.7602, 0.9473, 0.5472], ["O", 0.1634, 0.8235, 0.0115], ["O", 0.7176, 0.9196, 0.221], ["O", 0.3498, 0.2808, 0.3907], ["O", 0.0493, 0.5158, 0.4016], ["La", 0.277, 0.8843, 0.1614], ["O", 0.4418, 0.113, 0.8272], ["O", 0.5638, 0.7013, 0.8877], ["O", 0.2121, 0.4589, 0.2328], ["La", 0.2542, 0.4371, 0.0277], ["La", 0.0619, 0.9379, 0.6813], ["O", 0.924, 0.0598, 0.5973], ["La", 0.246, 0.2146, 0.2194], ["O", 0.0927, 0.1643, 0.759], ["Al", 0.2007, 0.8073, 0.8701], ["O", 0.8214, 0.3636, 0.637], ["O", 0.1986, 0.5089, 0.6771], ["Al", 0.4237, 0.668, 0.9431], ["O", 0.6012, 0.9104, 0.4213], ["O", 0.8068, 0.5689, 0.4588], ["La", 0.0272, 0.5368, 0.8057], ["O", 0.8963, 0.8103, 0.6205], ["O", 0.0618, 0.2938, 0.2971], ["O", 0.1161, 0.556, 0.9672], ["O", 0.3271, 0.3174, 0.8843], ["O", 0.9421, 0.9004, 0.1264], ["O", 0.6613, 0.398, 0.1056], ["La", 0.6679, 0.475, 0.5872], ["O", 0.7514, 0.9235, 0.9654], ["O", 0.8967, 0.6429, 0.9097], ["O", 0.1637, 0.7226, 0.2262], ["O", 0.1058, 0.7367, 0.7732], ["O", 0.5055, 0.6097, 0.6498], ["La", 0.6077, 0.8062, 0.08], ["La", 0.5753, 0.1906, 0.6992], ["La", 0.5224, 0.3049, 0.9834], ["La", 0.0215, 0.6956, 0.092], ["O", 0.5987, 0.1195, 0.0299], ["Al", 0.3929, 0.2387, 0.5283], ["La", 0.733, 0.5152, 0.9325], ["O", 0.3208, 0.5894, 0.4673], ["Al", 0.1499, 0.2009, 0.626], ["O", 0.6974, 0.1383, 0.5514], ["Al", 0.4754, 0.0364, 0.0597], ["O", 0.4768, 0.9163, 0.9712], ["O", 0.8797, 0.7197, 0.2632], ["Al", 0.5968, 0.6865, 0.7408], ["La", 0.2118, 0.4283, 0.4863], ["O", 0.6959, 0.3505, 0.4072], ["La", 0.3319, 0.6236, 0.2685], ["O", 0.052, 0.29, 0.5563], ["O", 0.6096, 0.1424, 0.3185], ["O", 0.3758, 0.8056, 0.3412], ["O", 0.335, 0.0896, 0.0724], ["O", 0.433, 0.1005, 0.5623], ["O", 0.8599, 0.1137, 0.0089], ["La", 0.97, 0.716, 0.4479], ["O", 0.4124, 0.5199, 0.9306], ["O", 0.5506, 0.5633, 0.3266], ["O", 0.4953, 0.3422, 0.5746], ["La", 0.8911, 0.2098, 0.7343], ["La", 0.8253, 0.792, 0.8058], ["Al", 0.9012, 0.9665, 0.9997], ["O", 0.7192, 0.6444, 0.084], ["La", 0.2456, 0.1379, 0.8928], ["O", 0.135, 0.2623, 0.0454], ["O", 0.1651, 0.0739, 0.5474], ["La", 0.9417, 0.294, 0.0705]]}, "structure_after_r2scan": {"lattice_angstrom": [[11.804, -0.267, 0.166], [-0.267, 11.742, -0.386], [0.166, -0.386, 11.618]], "sites_fractional": [["O", 0.2081, 0.0356, 0.2917], ["Al", 0.6069, 0.9853, 0.2989], ["La", 0.4414, 0.9102, 0.7857], ["Al", 0.7236, 0.1996, 0.4126], ["O", 0.7235, 0.1039, 0.7952], ["O", 0.3989, 0.7062, 0.0879], ["O", 0.2829, 0.2845, 0.618], ["Al", 0.0732, 0.4463, 0.2769], ["Al", 0.7235, 0.0618, 0.9368], ["La", 0.3955, 0.4401, 0.7386], ["O", 0.8959, 0.9174, 0.3821], ["O", 0.948, 0.4553, 0.2011], ["La", 0.3076, 0.9618, 0.4649], ["La", 0.9121, 0.3832, 0.4581], ["O", 0.3073, 0.7412, 0.8384], ["O", 0.1377, 0.8278, 0.5252], ["O", 0.9733, 0.9278, 0.8727], ["O", 0.5872, 0.3661, 0.819], ["La", 0.54, 0.3573, 0.2928], ["O", 0.8675, 0.1943, 0.3719], ["La", 0.7513, 0.5528, 0.2456], ["Al", 0.8497, 0.8664, 0.244], ["O", 0.7137, 0.6139, 0.7598], ["O", 0.3857, 0.8376, 0.5971], ["O", 0.4097, 0.3554, 0.1458], ["La", 0.5145, 0.738, 0.4783], ["O", 0.2259, 0.9412, 0.8005], ["La", 0.2413, 0.7005, 0.628], ["O", 0.899, 0.3635, 0.895], ["La", 0.0183, 0.0871, 0.4021], ["O", 0.4955, 0.9664, 0.1991], ["O", 0.6274, 0.8203, 0.6714], ["La", 0.7598, 0.9504, 0.5577], ["O", 0.154, 0.8258, 0.0141], ["O", 0.7113, 0.9032, 0.2189], ["O", 0.3595, 0.2891, 0.3885], ["O", 0.0605, 0.5284, 0.4131], ["La", 0.2814, 0.8783, 0.1603], ["O", 0.4419, 0.1042, 0.8218], ["O", 0.5336, 0.7315, 0.8758], ["O", 0.212, 0.4617, 0.2294], ["La", 0.2615, 0.4387, 0.0271], ["La", 0.0583, 0.9518, 0.6794], ["O", 0.9278, 0.064, 0.5948], ["La", 0.2516, 0.2211, 0.2211], ["O", 0.096, 0.1711, 0.7671], ["Al", 0.1777, 0.8143, 0.8673], ["O", 0.8297, 0.3926, 0.646], ["O", 0.2053, 0.5091, 0.6806], ["Al", 0.3988, 0.6848, 0.9356], ["O", 0.6075, 0.9112, 0.4274], ["O", 0.8167, 0.5732, 0.4544], ["La", 0.0343, 0.5142, 0.8055], ["O", 0.8961, 0.8155, 0.6145], ["O", 0.0835, 0.305, 0.3284], ["O", 0.1066, 0.5313, 0.9777], ["O", 0.3361, 0.312, 0.8847], ["O", 0.9336, 0.9014, 0.1228], ["O", 0.6667, 0.3908, 0.106], ["La", 0.6738, 0.4833, 0.5788], ["O", 0.7525, 0.9127, 0.9504], ["O", 0.9015, 0.6224, 0.9119], ["O", 0.1654, 0.7193, 0.2236], ["O", 0.0822, 0.731, 0.7737], ["O", 0.5113, 0.6035, 0.647], ["La", 0.6028, 0.8007, 0.0705], ["La", 0.5713, 0.1868, 0.6927], ["La", 0.516, 0.2822, 0.9876], ["La", 0.0241, 0.6921, 0.0896], ["O", 0.6024, 0.1008, 0.0175], ["Al", 0.3969, 0.243, 0.5221], ["La", 0.7327, 0.4969, 0.9259], ["O", 0.3232, 0.5921, 0.4681], ["Al", 0.1492, 0.2113, 0.6334], ["O", 0.7145, 0.1532, 0.5544], ["Al", 0.4775, 0.0329, 0.0693], ["O", 0.4333, 0.9104, 0.9881], ["O", 0.8795, 0.7189, 0.2522], ["Al", 0.5945, 0.6931, 0.7408], ["La", 0.2148, 0.4243, 0.4858], ["O", 0.7074, 0.3507, 0.4073], ["La", 0.3308, 0.6263, 0.2709], ["O", 0.0495, 0.3005, 0.5801], ["O", 0.624, 0.1348, 0.3208], ["O", 0.3794, 0.8073, 0.3433], ["O", 0.3629, 0.1223, 0.0745], ["O", 0.4328, 0.1069, 0.5462], ["O", 0.8558, 0.1089, 0.0036], ["La", 0.9703, 0.7219, 0.4394], ["O", 0.3914, 0.538, 0.9126], ["O", 0.5668, 0.5573, 0.3422], ["O", 0.5061, 0.3399, 0.5754], ["La", 0.8842, 0.2227, 0.7207], ["La", 0.8552, 0.7688, 0.802], ["Al", 0.8969, 0.9638, 0.9989], ["O", 0.6993, 0.639, 0.0763], ["La", 0.2455, 0.1346, 0.8957], ["O", 0.1391, 0.2536, 0.051], ["O", 0.1622, 0.0844, 0.5458], ["La", 0.947, 0.2909, 0.0604]]}, "run_times": ["r²SCAN and HSE06 on the channel in our DFT code, 2 runs (3 to 12 atoms): 22 to 28 s each on 16 vCPUs (AMD EPYC, Intel Xeon).", "melt, quench and vibrations of the glass with PET-MAD, 6 runs (100 atoms): 1,392 to 1,941 s each on 4 vCPUs (AMD EPYC).", "r²SCAN relaxation of the glass in our DFT code, 6 runs (100 atoms): 110 to 1,092 s each on 16 vCPUs (AMD EPYC, Intel Xeon).", "levels of the glass in our DFT code, once with HSE06 and twice with dielectric-dependent PBE0, 6 runs (100 atoms): 223 to 820 s each on 16 vCPUs (AMD EPYC, Intel Xeon).", "melt and quench of the film with PET-MAD, 16 runs (122 atoms): 1,803 to 2,709 s each on 4 vCPUs (AMD EPYC).", "relaxation of the sheet on the film with PET-MAD and D3, 16 runs (158 atoms): 371 to 807 s each on 4 vCPUs (AMD EPYC).", "r²SCAN+rVV10 relaxation of the stack in our DFT code, 16 runs (158 atoms): 86 to 162 s each on 16 vCPUs (AMD EPYC)."]}